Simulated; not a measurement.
{"formula": "In3AlO6", "space_group": "R-3", "property": "point defect", "of": {"defect": "Co on In's site"}, "method": {"name": "r²SCAN supercell at one k-point, searched from several starting structures in PBEsol, relaxed in VASP, given its energies by single points in our DFT code, corrected for its size, and set against HSE06's band edges", "program": "VASP 6.6.1 for the supercells' structures, with our DFT code for their energies, our DFT code for the band edges and the permittivity, and pydefect 0.10.1 for the correction", "known_error": "Twenty-nine levels of Ti to Cu, nearly all in tetrahedral semiconductors, were 0.2 eV from measured ones on average, but both in gaps of over 3.5 eV were 0.8 too high; formation energies were 0.5 eV off for Schottky and Frenkel pairs, nearly all in halides, and a like calculation of neutral oxygen vacancies was 0.8 eV off. All those tests but the oxygen vacancies' had VASP's energies for the supercells, and not our DFT code's. The cells weren't relaxed again in our DFT code, which would usually change the energies only slightly. A capture's relaxation and emission peak are more sensitive to that."}, "notes": ["Charges from +4 to −2 were calculated, in a supercell of 80 atoms whose images lie 10.5 Å apart. There, at one mean-value k-point, away from Γ, VASP relaxed 37 defect structures with PBEsol, and then, with r²SCAN, the best at each charge that the defect held. A relaxation stops, often at its first step in the second functional, once it is predicted to gain under 4 meV more in the first or 8 meV in the second, and that gain is counted. One that runs out of steps may have up to 50 meV left. The size correction (after Kumagai and Oba) uses a static permittivity of 10.0 to 11.1 by axis.", "The remaining notes are on the crystal's structure and ground state.", "The gap of an oxide of Zn, Cd, In or tetravalent Sn in r²SCAN is often half the real one."], "caution": "Some of these results are doubtful; see the notes after them.", "structure": {"cell": {"a": 8.851, "c": 10.459}, "sites": [["In", "18f", 0.0422, 0.267, 0.2066], ["Al", "3a", 0, 0, 0], ["Al", "3b", 0, 0, 0.5], ["O", "18f", 0.0246, 0.1979, 0.4031], ["O", "18f", 0.0265, 0.1829, 0.8877]], "relaxed_in": "r²SCAN", "starting_structure": "a calculated one from the Alexandria database"}, "values": {"host_band_gap_eV": 3.34, "stable_charges": [2, 1, 0, -1], "further_charges_may_be_stable": true, "transition_levels": [{"charges": "+2/+1", "above_valence_band_eV": 0.69, "below_conduction_band_eV": 2.65}, {"charges": "+1/0", "above_valence_band_eV": 1.27, "below_conduction_band_eV": 2.07}, {"charges": "0/-1", "above_valence_band_eV": 2.49, "below_conduction_band_eV": 0.85}], "formation_energy_with_fermi_level_at_valence_band_top_eV": {"+4": 0.11, "+3": -0.14, "+2": -0.82, "+1": -0.13, "0": 1.14, "-1": 3.63}, "formation_energy_with_fermi_level_in_mid_gap_eV": 1.14, "growth_for_these_energies": {"favours_the_defect": "most", "chemical_potentials_from_elements_at_0_K_eV": {"Co": -1.72, "In": -2.98}, "in_equilibrium_with": ["the phases into which the crystal would decompose, in its place", "O₂ gas at 1000 K and 1 bar", "solid In₂O₃ from the Materials Project", "solid Co₃O₄ from the Materials Project"]}, "unpaired_electrons": {"+2": 2, "+1": null, "0": 4, "-1": 3}, "capture_of_a_carrier": {"charge_before": -1, "captures": "hole", "zero_phonon_line_eV": 2.49, "relaxation_energy_eV": 0.81, "mean_phonon_energy_meV": 59, "huang_rhys_factor": 13.7, "classical_barrier_to_nonradiative_capture_eV": 0.87, "emission_peak_if_radiative_eV": 1.68, "emission_width_at_300_K_eV": 0.57}}, "ground_state": {"method": "r²SCAN", "program": "our DFT code", "energy_above_hull_meV_per_atom": 25, "magnetic_order": "none"}, "notes_on_the_results": {"notes": ["Aligned by the mean electrostatic potential, HSE06's valence-band top lies 0.76 eV below r²SCAN's, and its conduction-band bottom 0.20 eV above r²SCAN's, whose gap is 2.38 eV with the supercell's settings. Unless it is said below, a deep level stays put while those edges move, so its depth changes by that edge's shift.", "The formation energies and levels are from single points in our DFT code with r²SCAN, at the same k-point, on the structures that VASP relaxed: the perfect cell's and the defect's at charges of +4, +3, +2, +1, 0, −1 and −2. The elements' energies are our DFT code's too, as the chemical potentials are. The structures, the spins, the orbitals that decide which states count and the relaxation that follows a capture are VASP's. So are r²SCAN's own gap and band edges above, and the energy by which the perfect crystal traps a carrier, which therefore compares only roughly with the energies here.", "At a charge of 0, with four unpaired electrons and 78% of the atoms' spin on one Co, it has 6 O at 1.87 to 2.36 Å, where In had 6 O at 2.13 to 2.26 Å. At a charge of −1, with three unpaired electrons and 91% of the atoms' spin on one Co, it has 6 O at 2.07 to 2.30 Å, where In had 6 O at 2.13 to 2.26 Å. At a charge of +1, with one unpaired electron and 88% of the atoms' spin on one Co, it has 6 O at 1.90 to 2.05 Å, where In had 6 O at 2.13 to 2.26 Å. At a charge of +2, with two unpaired electrons and 69% of the atoms' spin on one Co, it has 6 O at 1.76 to 2.02 Å, where In had 6 O at 2.13 to 2.26 Å.", "These energies put the crystal 25 meV per atom above its competing phases of other formulas, which is within the functional's error, so it is taken as level with them, which narrows the chemical potentials' range or fixes them.", "At a charge of −1 the defect can capture a hole from the valence-band top, which frees 2.49 eV. The atoms then move, by 1.7 amu^½ Å in mass-weighted distance, and give 0.81 eV to phonons, so the emission peaks at 1.68 eV. Of that relaxation, 0.31 eV is the correction for the cell's size, mostly for the ions' polarisation beyond it. The motion and its forces are only those within the cell. By the forces that set off that motion, the phonons' mean energy is 59 meV, and so the Huang–Rhys factor is 14. That makes the band 0.52 eV wide at half its height in the cold, and 0.57 eV at 300 K. The two states' parabolas cross 0.87 eV up, which is the classical barrier to capture without light. Any error in HSE06's gap passes into these energies. Stiff modes rule the phonons' mean energy, so the Huang–Rhys factor is a lower bound. This isn't the light of a transition within Co's own d or f shells, which wasn't calculated. The hole is taken from its band's edge, though by this method it first traps itself in this crystal, by 0.36 eV, which would lower the zero-phonon line by as much. In our tests in GaN, this method's emission peaks were 0.15 to 0.9 eV too low.", "Where Co has a partly filled d or f shell, its levels are less sure, since r²SCAN misplaces such a shell. The spin isn't settled, since with five unpaired electrons the charge of +1 lies only about 0.11 eV higher than with one. At a charge of +4 a state with four unpaired electrons lay lowest in PBEsol, but had some of its charge in a band. So the one that was kept, with no unpaired electrons, may be an excited state, and that charge more stable than it seems.", "With the Fermi level at the valence-band top, the formation energy is 10.13 eV at a charge of −2. By these runs that charge is never stable, and in a larger cell the defect may not keep it.", "O₂ is taken as no richer than at 1000 K and 1 bar, and all else is at 0 K. With the Fermi level less than 0.41 eV above the valence-band top its energy is below zero, so it would form until it had pushed the Fermi level back.", "At a charge of +4 and +3, where it isn't stable, the last carriers may be the band's own, which only so small a cell holds near the defect. The size correction reaches 1.9 eV, so the energy at a charge of +4 is less sure. The level (+2/+1) lies inside r²SCAN's own valence band, and would leave the gap if it moved with that edge to HSE06's. An electron that might trap itself beside it wasn't sought. Only the nearest neighbours are listed, so longer bonds may be left out. HSE06 often makes so wide a gap too narrow, by a few tenths of an eV or, in the widest, by over 2 eV, so levels may lie further from one edge or both than is given, and one just inside the true gap may be missed. The edges' error also passes into the formation energies of charged states, and of those with a shallow or localised carrier."]}, "run_times": {"this_property": ["Our DFT code, r²SCAN single point (20 atoms, 54 k-points): 8 s on 4 vCPUs (AMD EPYC).", "Our DFT code, HSE06 single point with band energies (20 atoms, 54 k-points, bands at 2 k-points): 81 s on 16 vCPUs (AMD EPYC).", "Our DFT code, r²SCAN single point with band energies (20 atoms, 81 k-points, bands at 4 k-points): 9 s on 4 vCPUs (AMD EPYC).", "Our DFT code, r²SCAN DFPT Γ-point phonons, permittivity and Born charges with their ground state (20 atoms, 81 k-points, further k-points of its own for the field's response): 68 s on 16 vCPUs (AMD EPYC).", "pydefect, finite-size charge corrections, 44 runs: 2 to 3 s each on 4 vCPUs, summing to 1.9 min.", "Our DFT code, r²SCAN single point, 8 runs (80 atoms, 1 k-point): from 18 s to 1.9 min (spin-polarised, charged cell) on 4 vCPUs (Intel Xeon), summing to 7.3 min.", "Its runs, timed or not, include those on the perfect crystal, and any on an element, but not those behind its hull of competing phases."]}}